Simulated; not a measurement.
{"material": "amorphous As₂₃Se₆₁Te₁₆", "family": "selector and phase-change alloys", "design": {"base": "Se", "second": "Te", "second_percent": 16, "third": "As", "third_percent": 23, "fourth": null, "fourth_percent": 0}, "nominal_atomic_percent": {"As": 23.0, "Se": 61.0, "Te": 16.0}, "method": "One cell of this glass, which learned potentials quenched from the melt and DFT then relaxed. One cell's values scatter about the glass's. The melts were cooled under a load, which was chosen to bring six trial glasses near their measured densities. So fast a quench leaves more disorder than a real glass has, and the composition may really crystallise or unmix. VASP then calculated the cells in r²SCAN+rVV10 at one k-point, without spin. A cell counts as relaxed if no force is over 0.15 eV/Å. A learned potential proposes how the ions follow a strain or a field, and directions in which it slides are pinned. That can leave one cell's modulus a fifth too high. The moduli are Voigt's averages, an upper bound. Neighbours are counted within 0.4 Å of the sum of their covalent radii but not across four-membered rings, and their means are over the atoms. The mean bond length averages each kind of bond's median. The formation energy is from the elements' crystals and molecules, whose runs had their own cutoff and k-meshes, with no correction. The electrons' responses are plain r²SCAN's. The spectrum is of independent electrons on a finer mesh, with the empty bands raised by HSE06's shift. Tauc's line is fitted where α is 100,000 to 400,000 per cm. The index is at 1550 nm, from that spectrum alone. The index leaves out the defects' absorption, below the Tauc gap or under 0.25 eV in r²SCAN. A nearly gapless cell's index can be a fifth from the others'.", "check_against_measurements": {"summary": "Against measurements on chalcogenide films and glasses, this method's mean error, and its root-mean-square error in a change, were: density 3% low and 4% (32 cases, and 1 with no value); Young's modulus 14% low and 20% (32 cases); index 7% high and 11% (18 cases); dielectric constant κ 4% high and 24% (8 cases, and 2 with no value); Tauc gap 22% low and 29% (27 cases). Over amorphous materials of all sorts, they were 1% high and 2% for 50 bond lengths, and 1% high and 13% for 53 coordination numbers. Between like materials the Tauc gap did no better than predicting no change. There were too few cases to judge dielectric constant κ. No formation energy or thermal conductivity was compared.", "properties": {"density": {"bar": "met", "least_change_taken_as_resolved": "10%"}, "Young's modulus": {"bar": "missed, with an error in a change of 20%, against a bar of 13% and 44% for predicting no change", "least_change_taken_as_resolved": "22%"}, "refractive index": {"bar": "missed, with an error in a change of 11%, against a bar of 3.5% and 22% for predicting no change", "least_change_taken_as_resolved": "13%"}, "mean bond length": {"bar": "missed, with an error in a change of 2.7% among films, against a bar of 2% and 22% for predicting no change", "least_change_taken_as_resolved": "4%"}, "mean coordination number": {"bar": "missed, with an error in a change of 13% (15% among films), against a bar of 10% and 69% for predicting no change", "least_change_taken_as_resolved": "17%"}}, "failed": {"Tauc gap, between like materials": "an error in a change of 29%, against a bar of 9% and 24% for predicting no change"}}, "atoms_in_the_cell": {"As": 24, "Se": 62, "Te": 16}, "density_g_per_cm3": 4.651, "youngs_modulus_gpa": 16.207, "mean_coordination": 2.294, "mean_bond_length_angstrom": 2.476, "formation_energy_ev_per_atom": 0.03, "static_dielectric_constant": 16.396, "refractive_index": 3.153, "tauc_gap_ev": 1.145, "bulk_modulus_gpa": 12.757, "shear_modulus_gpa": 6.29, "electronic_dielectric_constant": 9.519, "hse06_gap_between_levels_at_gamma_ev": 1.274, "failures": [], "structure_from_the_learned_potential": {"cubic_cell_side_angstrom": 14.62, "positions_angstrom": {"As": [[6.588, 14.28, 13.51], [4.544, 13.014, 4.846], [9.638, 0.728, 12.716], [3.027, 3.13, 13.229], [1.107, 9.582, 8.655], [0.781, 12.82, 9.138], [10.64, 11.54, 5.408], [13.658, 8.564, 11.18], [4.018, 10.11, 14.428], [4.386, 4.502, 7.393], [4.786, 4.768, 3.463], [3.37, 9.47, 3.068], [13.641, 5.266, 4.493], [10.546, 5.48, 2.744], [6.78, 6.077, 8.823], [12.826, 14.102, 10.78], [5.667, 12.709, 9.797], [10.357, 6.653, 6.043], [1.181, 11.192, 4.408], [11.701, 3.144, 8.026], [7.758, 13.721, 5.472], [6.664, 9.521, 8.862], [1.993, 6.263, 10.328], [5.385, 2.494, 0.802]], "Se": [[14.398, 6.163, 11.547], [3.262, 10.364, 7.691], [10.141, 13.621, 1.684], [10.353, 1.594, 9.372], [2.873, 14.105, 11.975], [0.424, 6.182, 2.763], [8.51, 1.275, 4.791], [4.121, 11.5, 1.757], [12.558, 10.677, 6.574], [4.868, 0.141, 0.483], [3.699, 8.087, 1.13], [10.718, 5.131, 8.962], [7.161, 14.606, 10.183], [14.415, 12.281, 11.209], [12.437, 4.002, 2.827], [6.01, 1.25, 11.775], [14.053, 12.327, 5.673], [13.547, 3.213, 9.53], [8.717, 8.22, 5.165], [4.514, 12.365, 11.927], [8.266, 7.828, 9.484], [8.255, 4.162, 8.724], [7.524, 11.259, 10.302], [10.559, 10.385, 3.291], [11.555, 1.94, 13.471], [5.808, 5.389, 5.539], [8.273, 0.99, 0.062], [0.337, 10.718, 2.144], [5.392, 9.275, 4.419], [10.372, 9.249, 12.92], [9.354, 3.952, 1.275], [2.905, 5.573, 13.229], [2.371, 0.011, 9.79], [3.044, 3.018, 1.021], [14.056, 9.572, 13.306], [11.211, 7.738, 11.415], [6.714, 6.698, 0.721], [10.808, 12.749, 10.776], [0.663, 6.053, 13.774], [2.311, 3.901, 9.961], [3.632, 2.542, 6.228], [11.814, 11.992, 2.128], [12.382, 6.391, 0.124], [1.666, 9.511, 10.963], [12.246, 7.265, 4.62], [13.416, 14.005, 8.445], [6.482, 13.165, 3.445], [0.417, 9.075, 5.234], [14.459, 1.795, 5.274], [5.948, 2.658, 3.134], [10.39, 13.075, 13.09], [4.73, 8.856, 10.222], [13.84, 13.845, 14.514], [9.047, 10.109, 6.527], [5.711, 7.622, 11.959], [5.703, 14.177, 6.654], [6.434, 10.233, 13.931], [5.562, 5.498, 10.915], [0.791, 2.344, 12.826], [5.834, 3.09, 8.646], [9.362, 4.877, 4.776], [3.36, 0.271, 3.735]], "Te": [[11.393, 1.146, 2.365], [2.022, 7.147, 4.574], [4.352, 8.296, 6.536], [14.582, 1.537, 0.529], [2.457, 3.757, 4.33], [8.444, 4.506, 11.956], [0.781, 6.961, 8.123], [1.369, 12.56, 0.713], [9.998, 14.184, 7.837], [12.121, 8.8, 0.245], [11.171, 3.922, 11.812], [0.966, 2.858, 7.894], [10.989, 0.766, 5.235], [8.996, 5.957, 14.345], [7.401, 9.066, 1.317], [0.813, 14.561, 3.837]]}}, "structure_relaxed_by_dft": {"cubic_cell_side_angstrom": 14.611, "positions_angstrom": {"As": [[6.582, 14.313, 13.506], [4.477, 13.014, 4.822], [9.746, 0.673, 12.842], [3.1, 3.3, 13.121], [1.054, 9.592, 8.605], [0.914, 12.874, 9.051], [10.529, 11.387, 5.109], [13.736, 8.735, 11.101], [3.951, 10.131, 14.488], [4.448, 4.503, 7.426], [5.18, 4.805, 3.502], [3.259, 9.395, 3.125], [13.405, 4.85, 4.582], [10.501, 5.506, 2.594], [6.844, 6.123, 8.86], [12.886, 14.156, 10.592], [5.561, 12.694, 9.994], [9.92, 6.445, 5.937], [0.968, 10.923, 4.376], [11.64, 2.92, 8.004], [7.63, 13.493, 5.834], [6.693, 9.592, 8.87], [2.038, 6.262, 10.325], [5.484, 2.51, 0.788]], "Se": [[14.415, 6.312, 11.419], [3.225, 10.269, 7.603], [10.035, 13.368, 1.341], [10.34, 1.593, 9.625], [2.762, 14.252, 12.045], [0.197, 5.935, 2.975], [8.54, 1.156, 5.877], [4.018, 11.416, 1.925], [12.322, 10.653, 6.535], [4.948, 0.146, 0.6], [3.687, 8.063, 1.135], [10.779, 5.049, 8.705], [7.049, 0.035, 10.231], [14.457, 12.34, 11.099], [12.357, 3.889, 2.553], [5.949, 1.327, 11.838], [13.903, 12.202, 5.643], [13.601, 3.315, 9.303], [8.649, 8.095, 4.622], [4.492, 12.553, 12.208], [8.317, 7.912, 9.512], [8.329, 4.215, 8.695], [7.497, 11.309, 10.391], [10.832, 10.197, 3.044], [11.676, 1.94, 13.545], [6.035, 5.363, 5.661], [8.289, 1.06, 0.115], [0.176, 10.481, 2.092], [5.271, 9.271, 4.479], [10.333, 9.297, 12.484], [9.302, 4.138, 0.988], [2.847, 5.766, 13.113], [2.514, 0.082, 9.815], [3.228, 3.412, 0.966], [14.051, 9.631, 13.338], [11.316, 7.648, 11.232], [6.678, 6.839, 0.65], [10.938, 12.684, 10.381], [0.622, 6.154, 13.731], [2.187, 3.889, 10.031], [3.823, 2.554, 6.189], [11.92, 12.029, 1.997], [12.305, 6.464, 14.516], [1.72, 9.545, 10.899], [12.075, 6.914, 4.902], [13.619, 14.147, 8.286], [6.568, 13.26, 3.656], [0.205, 8.881, 5.314], [0.01, 2.028, 5.205], [6.229, 2.64, 3.084], [10.418, 13.071, 13.551], [4.756, 8.91, 10.215], [13.794, 14.033, 0.15], [8.767, 9.974, 6.016], [5.789, 7.742, 11.977], [5.518, 13.929, 6.87], [6.351, 10.378, 13.936], [5.658, 5.565, 10.966], [0.897, 2.392, 12.946], [5.788, 3.185, 8.862], [9.218, 4.681, 4.44], [3.419, 0.297, 3.701]], "Te": [[11.084, 1.358, 2.408], [1.882, 6.935, 4.714], [4.343, 8.171, 6.574], [0.662, 1.423, 0.791], [2.814, 3.827, 4.231], [8.611, 4.535, 11.858], [0.483, 7.015, 8.239], [1.219, 12.561, 1.001], [9.934, 13.97, 8.36], [11.97, 8.881, 14.608], [11.282, 3.839, 11.806], [1.04, 2.862, 7.704], [10.908, 0.632, 5.012], [8.965, 6.212, 14.167], [7.399, 9.186, 1.283], [0.877, 14.57, 3.938]]}}, "run_times": ["melt and quench on a learned NEP in LAMMPS, and an anneal on PET-MAD-S 1.6, 6 runs (98 to 102 atoms): 677 to 891 s each on 4 vCPUs (AMD EPYC, Intel Xeon).", "r²SCAN+rVV10 relaxation in VASP, 6 runs (98 to 102 atoms): 1,171 to 3,201 s each on 16 vCPUs (AMD EPYC, Intel Xeon).", "r²SCAN response to a field in VASP, 3 runs (98 to 102 atoms): 1,484 to 3,134 s each on 16 vCPUs (AMD EPYC).", "r²SCAN+rVV10 force constants in VASP, 3 runs (98 to 102 atoms): 444 to 1,125 s each on 16 vCPUs (AMD EPYC, Intel Xeon).", "r²SCAN+rVV10 elastic constants in VASP, 6 runs (98 to 102 atoms): 730 to 1,193 s each on 16 vCPUs (AMD EPYC, Intel Xeon).", "HSE06 levels in VASP, 4 runs (98 to 102 atoms): 212 to 231 s each on 16 vCPUs (AMD EPYC, Intel Xeon).", "r²SCAN optical spectrum in VASP, 4 runs (98 to 102 atoms): 521 to 1,200 s each on 16 vCPUs (AMD EPYC, Intel Xeon).", "r²SCAN response to a field in VASP, with no result: 111 s on 16 vCPUs (AMD EPYC)."]}